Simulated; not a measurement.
{"formula": "Pd3Au4Al4", "space_group": "Immm", "property": "optical response and colour of a metal", "method": {"name": "r²SCAN", "program": "dft", "known_error": "In our tests on 21 metals, its reflectance near 633 nm missed the measured one by 4 percentage points in the median, but by 19 to 28 in copper, TiN and AuAl₂, and in an earlier test by 38 in VN."}, "notes": ["The spectrum is that of independent particles, without local fields or spin–orbit coupling. The free electrons' damping isn't calculated, but taken as 0.1 eV. The transitions between bands are smeared by 0.1 eV, and their lifetimes, which would smooth peaks and dips, are left out.", "A reflectance is a flat surface's at normal incidence, and the colour is that of its mirror reflection in daylight. They and ε are means over polarisations. The film is free-standing and has that mean ε, and the sunlight is AM1.5G. The sphere is far smaller than the wavelength, and a value for a range is a mean over photon energy. The dip is the lowest clear local minimum from 390 to 750 nm, and its place is only rough.", "r²SCAN puts the filled d bands of Au too high, so any transitions from them begin too low, in a true metal by some tenths of an eV.", "The lowest plasmon is taken as the first energy at which ε₁ rises through zero with an ε₂ under 2, or under 5 if that zero is sharp."], "values": {"unscreened_plasma_energy_of_free_electrons_eV": 5.23, "least_unscreened_plasma_energy_over_polarisations_eV": 5.09, "polarisation_of_plasmon_and_onset": "none, as they are those of the mean ε", "lowest_plasmon_eV": null, "interband_onset_eV": null, "reflectance_percent": {"450 nm": 54, "550 nm": 58, "633 nm": 55, "650 nm": 56}, "permittivity_at_633_nm": {"ε1": -2.5, "ε2": 18}, "dip_in_reflectance": {"wavelength_nm": 610, "reflectance_percent": 54}, "interband_ε2": {"0.5 eV": 63, "0.75 eV": 47, "1 eV": 38, "1.25 eV": 29, "1.5 eV": 20, "2 eV": 18, "3 eV": 12, "5 eV": 5.9}, "plasmonic_quality_−ε1/ε2_at_633_nm": 0.14, "colour_CIELAB": {"L*": 80, "a*": -4, "b*": 3, "C*": 5}, "sunlight_absorbed_by_an_opaque_piece_percent": 37, "daylight_through_a_10_nm_film_percent": 23, "width_of_hyperbolic_range_eV": 0.0, "absorption_of_a_small_sphere_in_water_um2_per_um3": {"400 to 700 nm": 18, "700 to 1350 nm": 5.2}, "mean_interband_ε2_from_800_to_2500_nm": 38}, "structure": {"cell": {"a": 2.97, "b": 7.392, "c": 15.913}, "sites": [["Pd", "2a", 0, 0, 0], ["Pd", "4j", 0.5, 0, 0.405], ["Au", "8l", 0, 0.3133, 0.3443], ["Al", "4h", 0, 0.206, 0.5], ["Al", "4i", 0, 0, 0.2659]], "relaxed_in": "r²SCAN", "starting_structure": "a calculated one from the Alexandria database"}, "ground_state": {"method": "r²SCAN", "program": "dft", "energy_above_hull_meV_per_atom": 68, "magnetic_order": "none"}, "notes_on_the_results": {"notes": ["The free electrons' plasma energy is 5.23 eV (5.3 along a, 5.1 along b and 5.3 along c). The mean ε₁ first rises through zero at 7.12 eV, but with an ε₂ of 4.3 that is too damped to count as a plasmon. With such a loss a zero counts only if its width is under a fifth of its energy, and this one's width is 5.47 eV. The mean ε has no plasmon up to 24 eV.", "The mean ε₂ of the transitions between bands is already over 1 at 0.3 eV, the lowest energy that is looked at, so no onset is given.", "At 633 nm, depending on the polarisation, it reflects 52% along a, 55% along b and 58% along c, a contrast of 5 points by the unrounded values.", "The absorption of a small sphere of it in water has no strong, clear peak between 0.5 and 5 eV, but rises to 76 μm² per μm³ by 5 eV. The sphere's plasmon needs ε₁ near −3.5 and a small ε₂.", "From 7.22 eV to 7.82 eV, ε₁ is negative for one polarisation and positive for another, and that is the widest of several such stretches. But to count as hyperbolic it has to be larger in size than ε₂ in both, and no such range is 0.05 eV wide. Within that stretch it comes nearest at 7.52 eV, where ε is −0.40 + 4.6i along a, 0.23 + 4.3i along b and 0.06 + 4.4i along c."]}, "run_times": {"this_property": ["r²SCAN single point with independent-particle optics (11 atoms, 400 k-points, 141 bands, k·p interpolation between the k-points): 2.5 min on 4 vCPUs (AMD EPYC)."]}}